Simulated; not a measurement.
{"formula": "C18H12O14Y2", "space_group": "P-1", "property": "Bader charges", "method": {"name": "r²SCAN+rVV10, with Bader's analysis of the density", "program": "our DFT code", "known_error": "In our tests on over 100 crystals, our DFT code's and VASP's mean charges of an element differed by 0.01 e in the median, and by about 0.3 e at most, in perchlorates, where our DFT code's match a calculation with all the electrons."}, "notes": ["Sites are numbered by element in the order of the structure's list, and are given only where an element's atoms differ by 0.05 e or more.", "A Bader charge is not an oxidation state: in a salt it's usually smaller, and in an alloy it also counts how the atoms share the space.", "Our own script averages the atoms' charges, and gives any maximum of the density on a bond between two like atoms of a non-metal or metalloid to those atoms.", "The remaining notes are on the crystal's structure and ground state.", "The gap in r²SCAN+rVV10 is typically 20 to 30% too narrow, by our tests."], "structure": {"cell": {"a": 7.03, "b": 7.503, "c": 10.121, "alpha": 75.05, "beta": 72, "gamma": 88.06}, "sites": [["Y", "2i", 0.1866, 0.2838, 0.4867], ["H", "2i", 0.2239, 0.4136, 0.1503], ["H", "2i", 0.1907, 0.8002, 0.0879], ["H", "2i", 0.337, 0.3908, 0.8992], ["H", "2i", 0.279, 0.6618, 0.3275], ["H", "2i", 0.439, 0.8048, 0.8514], ["H", "2i", 0.4937, 0.587, 0.3288], ["C", "2i", 0.0646, 0.4895, 0.8577], ["C", "2i", 0.1284, 0.4646, 0.7098], ["C", "2i", 0.1258, 0.4498, 0.0847], ["C", "2i", 0.1897, 0.4386, 0.9434], ["C", "2i", 0.2133, 0.9885, 0.2761], ["C", "2i", 0.327, 0.8864, 0.0491], ["C", "2i", 0.3607, 0.9969, 0.1323], ["C", "2i", 0.4186, 0.9287, 0.5568], ["C", "2i", 0.4656, 0.8888, 0.9171], ["O", "2i", 0.0343, 0.5334, 0.6213], ["O", "2i", 0.1152, 0.8358, 0.3443], ["O", "2i", 0.1974, 0.1278, 0.324], ["O", "2i", 0.2497, 0.9877, 0.6052], ["O", "2i", 0.2702, 0.3593, 0.6752], ["O", "2i", 0.3591, 0.5519, 0.3312], ["O", "2i", 0.4711, 0.7659, 0.5908]], "relaxed_in": "r²SCAN+rVV10", "starting_structure": "a measured one from the Crystallography Open Database"}, "values": {"mean_charges_e": {"Y": 2.35, "H": 0.27, "C": 0.56, "O": -1.29}, "charges_of_unlike_sites_e": {"H1": 0.1, "H2": 0.08, "H3": 0.09, "H4": 0.64, "H5": 0.09, "H6": 0.65, "C1": -0.02, "C2": 1.68, "C3": -0.02, "C4": -0.02, "C5": 1.73, "C6": -0.02, "C7": -0.04, "C8": 1.74, "C9": -0.02}, "mean_basin_volumes_Å3": {"Y": 12.0, "H": 4.6, "C": 9.2, "O": 15.9}}, "ground_state": {"method": "r²SCAN+rVV10", "program": "our DFT code", "energy_above_hull_meV_per_atom": 135, "magnetic_order": "none"}, "notes_on_the_results": {"notes": ["The basins leave out 5% of the cell, where the density is under 0.001 electrons per bohr³."]}, "run_times": {"this_property": ["Our DFT code, r²SCAN+rVV10 single point with Bader charges (46 atoms, 84 k-points): 36 s on 16 vCPUs (AMD EPYC)."]}}